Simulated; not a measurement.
{"formula": "Nb4Mn3Fe", "space_group": "Pmmm", "property": "magnetic moments under pressure", "method": {"name": "r²SCAN, from cells of slightly less and more volume with the shape and atoms relaxed, at 0 K", "program": "dft", "known_error": "In our tests of r²SCAN on three strongly magnetic metals, the net moment's fall with pressure was within 12% of the measured one in two of them, but three times too small in YFe₂, and in 29 crystals whose d ln m/d ln V was 1 or more, another meta-GGA found no magnetic order in half, and typically differed by a factor of two in the rest."}, "notes": ["The remaining notes are on the crystal's structure and ground state.", "r²SCAN puts the magnetic metals Cr, Fe and Co too low in energy beside many of their compounds, so one that has been made can seem unstable, most of all where that element is among its competing phases.", "r²SCAN can give a metal moments that are too large, or that the real one lacks, and can choose the wrong order."], "values": {"log_moment_slope_with_log_volume": 2.16, "hydrostatic_bulk_modulus_GPa": 219}, "structure": {"cell": {"a": 3.056, "b": 4.322, "c": 8.649}, "sites": [["Nb", "1a", 0, 0, 0], ["Nb", "1c", 0, 0, 0.5], ["Nb", "2r", 0, 0.5, 0.2481], ["Mn", "1f", 0.5, 0.5, 0], ["Mn", "2s", 0.5, 0, 0.2492], ["Fe", "1h", 0.5, 0.5, 0.5]], "relaxed_in": "r²SCAN", "starting_structure": "a calculated one from the Alexandria database"}, "ground_state": {"method": "r²SCAN", "program": "dft", "energy_above_hull_meV_per_atom": 86, "magnetic_order": "antiferromagnetic"}, "notes_on_the_results": {"notes": ["With 2% less and more volume (steps of 0.02 in ln V), and the shape and atoms relaxed, in the same magnetic order, the pressure changes by +4.56 and −4.20 GPa, which is a bulk modulus of 219 GPa. Each 1% of volume changes a by 0.32%, b by 0.34% and c by 0.34%.", "The integral of the spin density's size, which is 0.29 μB per atom, changes by −4.28% when squeezed and by +4.37% when stretched, so d ln m/d ln V is 2.16."]}, "run_times": {"this_property": ["r²SCAN relaxation in a fixed cell, 6 runs (16 atoms, 352 k-points, spin-polarised): from 48 s (1 step) to 1.7 min (4 steps) on 16 vCPUs (Intel Xeon), summing to 7.1 min."]}}